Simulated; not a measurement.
{"formula": "ZrFeRuSn", "space_group": "F-43m", "property": "phonon spectrum", "method": {"name": "harmonic phonons by finite displacements in r²SCAN", "program": "The DFT code for the forces and phonopy 4.13 for the interpolation, with our own scripts for the force constants and sums", "known_error": "Our tests against measurement had no spectrum whose electrons changed their state."}, "notes": ["The values leave out spin–orbit coupling.", "The remaining notes are on the crystal's structure and ground state.", "r²SCAN puts the magnetic metals Cr, Fe and Co too low in energy beside many of their compounds, so one that has been made can seem unstable, most of all where that element is among its competing phases.", "r²SCAN can give a metal moments that are too large, or that the real one lacks, and can choose the wrong order."], "caution": "Some of these results are doubtful; see the notes after them.", "values": {"has_imaginary_modes": null, "highest_frequency_cm-1": null, "mean_frequency_cm-1": null, "zero_point_energy_meV_per_atom": null, "vibrational_entropy_J_per_K_mol_atoms": null, "isochoric_heat_capacity_J_per_K_mol_atoms": null}, "structure": {"cell": {"a": 6.415}, "sites": [["Zr", "4a", 0, 0, 0], ["Fe", "4c", 0.25, 0.25, 0.25], ["Ru", "4d", 0.75, 0.75, 0.75], ["Sn", "4b", 0.5, 0.5, 0.5]], "relaxed_in": "r²SCAN", "starting_structure": "a calculated one from the Open Quantum Materials Database"}, "ground_state": {"method": "r²SCAN", "program": "dft", "energy_above_hull_meV_per_atom": 159, "magnetic_order": "antiferromagnetic"}, "notes_on_the_results": {"notes": ["Those differ slightly, which adds to the error of any difference between the runs, and can by itself fail a check.", "The spectrum isn't settled, since shifts of the atoms by about 0.003 Å changed the energy or the moments by more than harmonic forces allow.", "So the following numbers, which the forces give all the same, don't count as values. They may be far off, and show neither that the crystal is stable nor that it would distort. They were found by frozen waves at 4 distinct wavevectors, interpolated by phonopy from a superlattice that is at least 9 Å across. Its magnetic state has less symmetry than its space group, as has any distortion that comes with it, which can split modes, and where it makes two kinds of one named point, the softer is listed. The lowest mode is 521i cm⁻¹ at X.", "At Γ the optical modes are at 290i, 164, 177 (×2), 180 (×2), 215 (×2) and 218 cm⁻¹. The whole spectrum's top is 288 cm⁻¹.", "On the zone's boundary, where a wave doubles the cell, the lowest mode at each point is 521i cm⁻¹ at X and 260i cm⁻¹ at L.", "With every imaginary mode, which is 20.7% of all, taken as a real one of the same size, the sums over the zone give a mean frequency of 177 cm⁻¹, a zero-point energy of 33.0 meV per atom, and at 298 K an entropy of 32.0 and a heat capacity of 23.3 J/(K·mol of atoms).", "The remaining notes are on the crystal's structure and ground state.", "In its magnetic order, a distortion strains the crystal by up to 1.2%, which is averaged out in the structure that is given."]}, "run_times": {"this_property": ["r²SCAN single point (8 atoms, 1,200 k-points, spin-polarised): 39 s on 16 vCPUs (AMD EPYC).", "r²SCAN single point, 23 runs (spin-polarised): from 98 s (8 atoms, 1,200 k-points) to 10 min (16 atoms, 600 k-points) on 16 vCPUs, summing to 1.9 h.", "phonopy, phonon spectrum and thermal properties from given force constants (4 atoms): 2 s on 4 vCPUs (Intel Xeon).", "Together these used 30 vCPU-hours."]}}